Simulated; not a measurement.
{"material": "amorphous SiO₂/largely crystalline HfO₂ with an oxide layer of 75% Li and 25% W", "family": "dipole layers between amorphous silica and largely crystalline hafnia", "design": {"dopant": "Li", "codopant": "W", "share": 25}, "added_cations_1e14_per_cm2": {"Li": 5.44, "W": 1.81}, "method": "Learned potentials made this structure. NEP89 quenched the two films, and PET-MAD relaxed them, and then, with every mass set to 25 u, melted the middle of the stack at 5000 K, held it at 3200 K for 4.5 ps, cooled it to 1400 K in 9 ps and then to 100 K, and relaxed it. r²SCAN at 500 eV (PAW, Γ point, dipole correction) then relaxed it for up to 12 steps, towards 0.12 eV/Å. Atoms tagged 0 stayed where the potentials put them, and those tagged 2 moved as one body. The undoped stacks' and crystalline oxides' values were calculated beforehand in the DFT code, with the same PAW files. A threshold shift is the vacuum step of a blank, which is the same stack with a layer of HfO₂, less this stack's.", "check_against_measurements": "This method missed its check: for six elements, differences between mean shifts were 0.32 V off, where 0.25 was allowed and predicting no change gives 0.44. That supports a large change's direction, and not its size. The other quantities are unchecked. No measured shift was compared for Li. No measured shift was compared for W.", "limits": "There is no silicon channel, gate metal or fixed charge, and the layer was put at the interface by hand. The potentials have no explicit long-range electrostatics. PET-MAD's energies favour large dipoles more than r²SCAN's do, so it probably exaggerates differences between layers. The slab's free faces can set its gap. The melt's height is fixed by an assumed volume for each oxide, which the added thickness mostly repeats.", "note": "This is one small glass. Its step scatters from glass to glass by 0.6 to 1.2 V, depending on the layer, so only the mean of many is a prediction. A state's shares are as the DFT code divides it among the atoms, and another division would give other shares.", "zero_of_the_shifts": "The blank only adds HfO₂ to HfO₂, which should shift nothing, yet its vacuum step lies 0.26 ± 0.05 V from that of the stack with no layer, for an unknown cause. So the zero of these shifts is unsure by about that much, and those from the blank were mostly more negative than the measured ones.", "threshold_shift_of_all_cells_V": {"mean": -0.741, "standard_error": 0.079, "cells": 127, "mean_from_the_stack_with_no_layer": -0.474}, "r2SCAN": {"vacuum_step_hafnia_less_silica_eV": -0.606, "slab_gap_eV": 2.614, "highest_filled_state_shares": {"O": 0.95, "Si": 0.0, "Hf": 0.05, "Li": 0.0, "W": 0.0}, "lowest_empty_state_shares": {"O": 0.38, "Si": 0.02, "Hf": 0.02, "Li": 0.0, "W": 0.57}, "threshold_shift_V": -1.223, "largest_force_left_eV_per_angstrom": 0.064, "dopants": {"Li": {"effective_coordination_number": 2.63, "oxygen_bond_angstrom": 1.939, "share_of_its_oxygens_on_Si": 0.69, "share_of_its_oxygens_on_Hf": 0.38}, "W": {"effective_coordination_number": 4.36, "oxygen_bond_angstrom": 1.827, "share_of_its_oxygens_on_Si": 0.33, "share_of_its_oxygens_on_Hf": 0.44}}, "Si_O_Si_bridges": 39, "oxygens_on_one_Si": 18, "O_O_bonds": 0}, "structure_from_the_learned_potentials": {"cell_angstrom": [10.5, 10.5, 28.0], "elements": "O O Si O O Si O O O O Si Si O Si O O Si Si Si O Si O O O Si Si O O O O Si Si O O O O Si O O O O O Si O Si Si O Si O O O O Si O O O O O O O O Si O Si Si Si O O Si O O O O O Hf O O O O O O Hf Hf Hf Hf O Hf Hf O O O O O O O Hf O Hf O O O O O O Hf O Hf Hf O O Hf O Hf O O O O O Hf Hf Hf O O Hf O O O Hf O O O Hf Hf O O Hf O O O O Hf Hf O O Li O Li Li Li O O O W O O O W O Li Li O", "tags": "10011100110111100111001010010100011010000001010000110001011001111111010121122121211112211111222221211221122211222122111111112222111221221211222211111111111111111", "positions_angstrom": [[1.221, 0.161, 15.428], [4.109, 6.675, 7.215], [1.584, 4.051, 7.738], [9.82, 8.454, 10.267], [7.9, 6.425, 10.309], [1.259, 5.648, 15.07], [2.352, 7.379, 5.462], [8.678, 5.124, 7.355], [10.39, 1.694, 13.317], [8.735, 3.297, 9.404], [1.629, 8.667, 6.182], [9.315, 6.99, 10.867], [4.219, 0.133, 13.328], [3.88, 1.643, 12.888], [8.68, 9.756, 12.144], [1.655, 8.47, 7.808], [7.398, 9.168, 8.271], [4.525, 8.006, 11.405], [9.034, 9.883, 10.599], [0.817, 3.363, 18.492], [3.836, 0.393, 6.04], [2.869, 3.189, 7.27], [5.809, 5.79, 15.679], [0.127, 3.354, 7.574], [0.865, 3.236, 16.902], [7.943, 5.652, 5.991], [7.91, 9.407, 5.171], [10.494, 5.943, 10.479], [6.96, 10.434, 7.351], [3.312, 8.418, 10.485], [5.672, 6.67, 7.635], [6.789, 10.482, 5.73], [5.194, 10.15, 5.49], [2.76, 1.965, 11.77], [7.591, 4.656, 13.865], [5.534, 3.272, 6.396], [2.504, 1.105, 15.64], [0.074, 8.82, 5.694], [6.182, 8.06, 8.33], [6.534, 6.389, 6.303], [7.602, 4.289, 5.119], [2.514, 9.981, 5.788], [3.943, 3.288, 6.04], [5.252, 2.472, 12.604], [9.007, 8.393, 5.897], [8.696, 8.591, 13.275], [3.984, 0.674, 7.645], [2.973, 6.073, 6.209], [8.116, 2.613, 7.022], [3.692, 1.853, 5.286], [6.355, 4.347, 11.02], [1.708, 4.258, 9.339], [9.042, 3.619, 7.87], [3.614, 4.779, 5.386], [7.008, 1.477, 5.086], [5.335, 6.728, 10.816], [8.846, 6.849, 5.344], [0.57, 7.099, 15.153], [7.753, 2.254, 11.534], [8.65, 8.45, 7.495], [5.913, 5.393, 8.603], [0.905, 4.613, 10.68], [9.678, 0.863, 10.341], [9.119, 2.373, 10.684], [6.174, 2.74, 11.242], [6.388, 5.707, 10.186], [10.423, 3.307, 11.217], [1.932, 4.611, 11.866], [7.038, 2.917, 5.856], [7.699, 9.791, 9.698], [1.665, 5.462, 6.96], [5.457, 2.039, 10.018], [0.4, 5.981, 22.908], [7.938, 2.251, 15.122], [2.502, 4.379, 18.918], [8.04, 7.722, 20.899], [5.319, 0.727, 21.094], [10.281, 2.501, 16.047], [8.084, 2.47, 22.854], [4.125, 9.317, 19.064], [0.394, 2.481, 22.913], [5.11, 9.616, 17.379], [2.778, 7.712, 18.741], [4.42, 6.981, 14.969], [5.254, 5.651, 17.679], [0.392, 9.484, 22.914], [6.792, 4.222, 22.481], [8.235, 7.675, 18.777], [9.147, 9.476, 19.31], [2.263, 2.387, 16.629], [5.663, 9.23, 11.666], [6.856, 6.172, 18.695], [8.04, 4.219, 20.896], [8.084, 9.467, 22.86], [5.319, 4.227, 21.091], [1.542, 7.732, 22.485], [0.069, 0.729, 21.097], [1.292, 2.996, 12.978], [2.79, 7.738, 20.898], [3.843, 2.625, 19.221], [6.095, 0.925, 17.8], [8.04, 0.718, 20.901], [5.319, 7.73, 21.093], [8.664, 2.375, 18.961], [4.664, 2.46, 17.442], [0.067, 7.731, 21.098], [4.204, 2.477, 21.38], [6.79, 7.722, 22.484], [2.853, 2.034, 14.222], [9.21, 0.036, 16.818], [1.54, 0.732, 22.488], [8.089, 5.966, 22.854], [9.455, 2.476, 21.382], [6.136, 3.771, 18.116], [5.643, 2.475, 22.908], [2.835, 9.483, 22.858], [3.731, 4.369, 17.302], [1.026, 4.827, 16.488], [8.0, 4.28, 18.757], [0.116, 8.769, 16.256], [9.535, 1.021, 14.981], [6.9, 9.02, 17.994], [6.911, 0.277, 13.844], [8.1, 0.477, 18.461], [2.791, 4.23, 20.895], [2.84, 5.982, 22.849], [2.838, 2.485, 22.857], [9.457, 5.976, 21.382], [4.188, 7.465, 17.068], [5.181, 8.959, 15.256], [4.055, 6.012, 19.294], [9.453, 9.478, 21.386], [6.789, 0.722, 22.485], [3.873, 0.602, 16.382], [5.647, 5.975, 22.905], [4.207, 5.978, 21.376], [9.27, 5.844, 19.254], [0.069, 4.226, 21.097], [1.567, 6.142, 18.836], [1.602, 8.703, 17.527], [1.545, 4.229, 22.483], [4.203, 9.479, 21.384], [5.642, 9.475, 22.912], [2.79, 0.736, 20.902], [3.256, 9.454, 8.506], [5.49, 3.134, 15.572], [5.599, 1.174, 8.411], [0.034, 6.04, 17.826], [3.588, 2.04, 9.87], [9.289, 7.211, 12.516], [2.839, 5.851, 14.822], [8.233, 4.514, 16.675], [5.782, 9.537, 13.524], [7.188, 8.17, 13.672], [4.37, 7.698, 13.062], [0.534, 4.611, 14.032], [7.152, 3.847, 15.349], [9.517, 9.312, 14.466], [9.286, 5.51, 13.69], [1.683, 7.952, 9.534], [9.423, 7.578, 17.22]]}, "structure_after_r2SCAN": {"cell_angstrom": [10.5, 10.5, 28.0], "elements": "O O Si O O Si O O O O Si Si O Si O O Si Si Si O Si O O O Si Si O O O O Si Si O O O O Si O O O O O Si O Si Si O Si O O O O Si O O O O O O O O Si O Si Si Si O O Si O O O O O Hf O O O O O O Hf Hf Hf Hf O Hf Hf O O O O O O O Hf O Hf O O O O O O Hf O Hf Hf O O Hf O Hf O O O O O Hf Hf Hf O O Hf O O O Hf O O O Hf Hf O O Hf O O O O Hf Hf O O Li O Li Li Li O O O W O O O W O Li Li O", "tags": "10011100110111100111001010010100011010000001010000110001011001111111010121122121211112211111222221211221122211222122111111112222111221221211222211111111111111111", "positions_angstrom": [[1.107, 0.122, 15.408], [4.109, 6.675, 7.215], [1.584, 4.051, 7.738], [9.797, 8.435, 10.266], [7.88, 6.405, 10.301], [1.134, 5.606, 15.078], [2.352, 7.379, 5.462], [8.678, 5.124, 7.355], [10.329, 1.676, 13.304], [8.732, 3.284, 9.403], [1.629, 8.667, 6.182], [9.293, 6.968, 10.86], [4.191, 0.112, 13.322], [3.853, 1.629, 12.914], [8.627, 9.723, 12.136], [1.655, 8.47, 7.808], [7.398, 9.168, 8.271], [4.485, 7.97, 11.405], [9.017, 9.865, 10.604], [0.672, 3.297, 18.486], [3.836, 0.393, 6.04], [2.869, 3.189, 7.27], [5.663, 5.73, 15.688], [0.127, 3.354, 7.574], [0.727, 3.177, 16.897], [7.943, 5.652, 5.991], [7.91, 9.407, 5.171], [10.475, 5.92, 10.477], [6.96, 10.434, 7.351], [3.284, 8.393, 10.468], [5.672, 6.67, 7.635], [6.789, 10.482, 5.73], [5.194, 10.15, 5.49], [2.749, 1.955, 11.782], [7.462, 4.668, 13.86], [5.534, 3.272, 6.396], [2.39, 1.054, 15.638], [0.074, 8.82, 5.694], [6.182, 8.06, 8.33], [6.534, 6.389, 6.303], [7.602, 4.289, 5.119], [2.514, 9.981, 5.788], [3.943, 3.288, 6.04], [5.232, 2.465, 12.64], [9.007, 8.393, 5.897], [8.636, 8.55, 13.26], [3.984, 0.674, 7.645], [2.973, 6.073, 6.209], [8.116, 2.613, 7.022], [3.692, 1.853, 5.286], [6.334, 4.326, 11.02], [1.702, 4.254, 9.342], [9.042, 3.619, 7.87], [3.614, 4.779, 5.386], [7.008, 1.477, 5.086], [5.305, 6.697, 10.819], [8.846, 6.849, 5.344], [0.415, 7.039, 15.172], [7.744, 2.248, 11.545], [8.65, 8.45, 7.495], [5.913, 5.393, 8.603], [0.895, 4.597, 10.687], [9.666, 0.845, 10.347], [9.105, 2.356, 10.687], [6.158, 2.725, 11.275], [6.369, 5.688, 10.191], [10.416, 3.28, 11.208], [1.908, 4.588, 11.882], [7.038, 2.917, 5.856], [7.687, 9.789, 9.697], [1.665, 5.462, 6.96], [5.435, 2.005, 10.064], [0.201, 5.91, 22.925], [7.855, 2.232, 15.019], [2.343, 4.321, 18.933], [7.841, 7.651, 20.916], [5.121, 0.656, 21.111], [10.141, 2.438, 16.048], [7.886, 2.399, 22.871], [3.983, 9.232, 19.081], [0.196, 2.41, 22.93], [4.967, 9.553, 17.406], [2.606, 7.654, 18.756], [4.306, 6.934, 14.984], [5.088, 5.589, 17.691], [0.194, 9.413, 22.932], [6.593, 4.151, 22.498], [8.068, 7.608, 18.795], [8.974, 9.413, 19.317], [2.126, 2.334, 16.613], [5.618, 9.186, 11.674], [6.689, 6.11, 18.694], [7.841, 4.148, 20.913], [7.885, 9.396, 22.877], [5.12, 4.156, 21.108], [1.343, 7.661, 22.502], [-0.129, 0.658, 21.114], [1.242, 2.969, 12.988], [2.591, 7.667, 20.916], [3.667, 2.558, 19.226], [5.941, 0.857, 17.835], [7.841, 0.648, 20.918], [5.12, 7.659, 21.11], [8.496, 2.303, 18.976], [4.519, 2.401, 17.47], [-0.132, 7.66, 21.116], [4.005, 2.406, 21.397], [6.592, 7.651, 22.501], [2.795, 1.988, 14.232], [9.072, -0.021, 16.796], [1.341, 0.661, 22.506], [7.89, 5.895, 22.871], [9.256, 2.405, 21.4], [5.96, 3.716, 18.171], [5.444, 2.404, 22.925], [2.637, 9.412, 22.876], [3.576, 4.303, 17.313], [0.889, 4.765, 16.48], [7.824, 4.205, 18.791], [-0.051, 8.717, 16.297], [9.443, 0.97, 14.952], [6.755, 8.948, 17.973], [6.863, 0.202, 13.87], [7.95, 0.408, 18.457], [2.592, 4.159, 20.912], [2.642, 5.911, 22.866], [2.639, 2.414, 22.874], [9.258, 5.905, 21.399], [4.019, 7.408, 17.054], [5.107, 8.901, 15.258], [3.886, 5.952, 19.297], [9.254, 9.408, 21.403], [6.59, 0.651, 22.503], [3.74, 0.528, 16.383], [5.448, 5.904, 22.922], [4.009, 5.908, 21.394], [9.095, 5.772, 19.264], [-0.13, 4.156, 21.114], [1.402, 6.083, 18.82], [1.449, 8.668, 17.544], [1.346, 4.158, 22.5], [4.004, 9.408, 21.401], [5.443, 9.404, 22.929], [2.591, 0.665, 20.919], [3.21, 9.47, 8.534], [5.384, 3.063, 15.602], [5.58, 1.152, 8.458], [-0.148, 5.967, 17.833], [3.568, 2.071, 9.958], [9.255, 7.184, 12.505], [2.712, 5.826, 14.823], [8.068, 4.416, 16.686], [5.72, 9.475, 13.541], [7.133, 8.113, 13.653], [4.304, 7.667, 13.054], [0.438, 4.568, 14.018], [7.03, 3.794, 15.318], [9.444, 9.265, 14.453], [9.185, 5.476, 13.706], [1.675, 7.913, 9.531], [9.265, 7.511, 17.238]]}, "run_times": ["melt and quench of 2 cells with the learned potential PET-MAD, 64 runs (161 atoms): 2,930 to 5,419 s each on 4 vCPUs (AMD EPYC, Intel Xeon).", "r²SCAN relaxation, 127 runs (161 atoms): 95 to 744 s each on 16 vCPUs (AMD EPYC, Intel Xeon).", "HSE06 single point, 4 runs (161 atoms): 447 to 603 s each on 16 vCPUs (AMD EPYC, Intel Xeon)."]}